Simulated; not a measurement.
{"formula": "NiCu3", "space_group": "P-6m2", "property": "magnetic moments under pressure", "method": {"name": "r²SCAN, from cells of slightly less and more volume with the shape and atoms relaxed, at 0 K", "program": "dft", "known_error": "In our tests of r²SCAN on three strongly magnetic metals, the net moment's fall with pressure was within 12% of the measured one in two of them, but three times too small in YFe₂, and in 29 crystals whose d ln m/d ln V was 1 or more, another meta-GGA found no magnetic order in half, and typically differed by a factor of two in the rest."}, "caution": "The crystal's structure or ground state is in some doubt; see the notes after the results.", "values": {"log_moment_slope_with_log_volume": 3.33, "hydrostatic_bulk_modulus_GPa": 176}, "structure": {"cell": {"a": 2.497, "c": 8.264}, "sites": [["Ni", "1a", 0, 0, 0], ["Cu", "1b", 0, 0, 0.5], ["Cu", "2h", "1/3", "2/3", 0.247]], "relaxed_in": "r²SCAN", "starting_structure": "a calculated one from the Alexandria database"}, "ground_state": {"method": "r²SCAN", "program": "dft", "energy_above_hull_meV_per_atom": 29, "magnetic_order": "antiferromagnetic", "kind_of_order_is_decided_in_this_method": false}, "notes_on_the_results": {"notes": ["With 2% less and more volume (steps of 0.02 in ln V), and the shape and atoms relaxed, in the same magnetic order, the pressure changes by +3.70 and −3.34 GPa, which is a bulk modulus of 176 GPa. Each 1% of volume changes a by 0.33% and c by 0.35%.", "The integral of the spin density's size, which is 0.11 μB per atom, changes by −6.37% when squeezed and by +6.96% when stretched, so d ln m/d ln V is 3.33.", "The remaining notes are on the crystal's structure and ground state.", "The magnetic order is undecided, since the lowest states are too close to rank with confidence. DFT often gives a metal weak moments that the real one lacks, so this one's may not be real."]}, "run_times": {"this_property": ["r²SCAN relaxation in a fixed cell, 5 runs (8 atoms, 1,200 k-points, spin-polarised): from 18 s (1 step) to 28 s (3 steps) on 16 vCPUs (AMD EPYC), summing to 1.9 min."]}}